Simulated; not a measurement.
{"formula": "MgAu4Zn3", "space_group": "P4/mmm", "property": "orbital make-up of the electronic states", "method": {"name": "r²SCAN, with Löwdin's projections of the states", "program": "our DFT code", "known_error": "In our tests on 61 crystals, our DFT code and VASP agreed within 0.05 eV on a centre and 1 point on a share nine times in ten, but another choice of orbitals often changes a share by 10 to 60% of itself, and typically moves a centre by 0.1 eV, or by 0.3 for an early metal's d and 0.7 for a metal's p."}, "notes": ["Our DFT code projects the states on free atoms' orbitals, made orthogonal by Löwdin's method, and our own script averages over energy, so counts and shares are approximate.", "A shell's centre is the mean energy of the middle 80% of its filled states, over all its element's atoms, and its marks are the means around their 10% and 90% points. Its count includes its share of the bonds, so a formally empty shell has one too.", "In our tests against measurement (in arXiv:1505.05245 and arXiv:2007.11150), r²SCAN put the d states of Zn and Cd 1.6 to 3.2 eV too high.", "Energies are from the Fermi level, and states are counted down to −12 eV, or −17 for Zn 3d. A shell may have gaps between its marks, so its centre is a mean and needn't be a level. Weight in a distant band can pull a mark far out, and the centre too.", "Densities of states are of both spins, and are converged to about 5%, except beside narrow peaks and in dips. Those at the Fermi level are averaged over about 0.1 eV, so beside a steep edge they take in its tail.", "These states are calculated without spin–orbit coupling, which would split Au 5d."], "caution": "Some of these results are doubtful; see the notes after them.", "values": {"filled_shells": {"Au 5d": {"electrons_per_atom": 9.8, "centre_eV": -5.12, "lower_mark_eV": -6.9, "upper_mark_eV": -3.8}, "Zn 3d": {"electrons_per_atom": 10.0, "centre_eV": -7.87, "lower_mark_eV": -8.2, "upper_mark_eV": -6.8}}, "states_at_the_fermi_level_per_eV_per_atom": 0.24, "mean_states_per_eV_per_atom_in_ranges_from_the_fermi_level": {"−1.5 to 0 eV": 0.26, "−0.3 to 0 eV": 0.25, "0 to 0.3 eV": 0.23, "0 to 1.5 eV": 0.22}, "shares_at_the_fermi_level_percent": {"Au 5d": 11, "Zn 3d": 1, "the rest": 88}, "states_at_the_fermi_level_per_eV_per_atom_of_its_element": {"Au 5d": 0.051, "Zn 3d": 0.005}}, "structure": {"cell": {"a": 4.419, "c": 6.567}, "sites": [["Mg", "1a", 0, 0, 0], ["Au", "4i", 0, 0.5, 0.2572], ["Zn", "1b", 0, 0, 0.5], ["Zn", "1c", 0.5, 0.5, 0], ["Zn", "1d", 0.5, 0.5, 0.5]], "relaxed_in": "r²SCAN", "starting_structure": "a calculated one from the Alexandria database"}, "ground_state": {"method": "r²SCAN", "program": "our DFT code", "energy_above_hull_meV_per_atom": 7, "magnetic_order": "none"}, "notes_on_the_results": {"notes": ["Within 1.5 eV of the Fermi level the density of states, per eV and atom and averaged over about 0.1 eV, is highest (0.30) at the lower end of that range. Within 1.5 eV of the Fermi level it is lowest (0.22) at +0.75 eV.", "The rest of the states lies in shells that aren't named, such as most elements' outer s, or in no orbital, as between the atoms. At the Fermi level it is so large that the named shells are a poor description. Most metals' empty p shells aren't projected on, so their neighbours' counts and shares take in part of that weight."]}, "run_times": {"this_property": ["Our DFT code, r²SCAN single point with density of states (8 atoms, 384 k-points, 2,250-point k-mesh for the density of states): 12 s on 16 vCPUs (AMD EPYC)."]}}